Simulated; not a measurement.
{"formula": "C6H10N4O8S2Zn", "space_group": "P-1", "property": "infrared spectrum", "method": {"name": "r²SCAN+rVV10, from the harmonic vibrations at Γ and the Born charges, with the response to a field in r²SCAN", "program": "dft", "known_error": "In our tests of r²SCAN on 200 measured infrared and Raman lines of 41 crystals, half of the frequencies were within 1.6% and nine in ten within 7%, soft ones worst, but no intensity was compared with a measurement."}, "notes": ["By symmetry, the optical modes are 45Ag, seen in Raman spectra alone; and 45Au, seen in infrared spectra alone.", "Only a few kinds of bond are examined in naming a mode's motion, so it may also stretch others.", "The lines are at their harmonic, transverse frequencies. Stability away from Γ wasn't calculated. Intensities are areas, averaged over directions and for a mole of the formula as it's written. A relative one has the largest as 100, and is null where symmetry forbids the line. Only the main shares of the kinetic energy are given.", "Harmonic stretches of bonds to H lie several per cent above the real ones.", "The remaining notes are on the crystal's structure and ground state.", "The gap in r²SCAN+rVV10 is typically 20 to 30% too narrow, by our tests."], "caution": "Some of these results are doubtful; see the notes after them.", "structure": {"cell": {"a": 7.04, "b": 7.286, "c": 7.344, "alpha": 61.26, "beta": 67.01, "gamma": 71.6}, "sites": [["Zn", "1a", 0, 0, 0], ["C", "2i", 0.1872, 0.8226, 0.6466], ["C", "2i", 0.2852, 0.8785, 0.4246], ["C", "2i", 0.3196, 0.085, 0.341], ["O", "2i", 0.0502, 0.3111, 0.8734], ["O", "2i", 0.194, 0.5762, 0.4044], ["O", "2i", 0.2922, 0.8866, 0.0702], ["O", "2i", 0.444, 0.3674, 0.7607], ["N", "2i", 0.1631, 0.9837, 0.6958], ["N", "2i", 0.2461, 0.1402, 0.5082], ["H", "2i", -0.0037, 0.3979, 0.7488], ["H", "2i", 0.1323, 0.6773, 0.7713], ["H", "2i", 0.198, 0.3256, 0.827], ["H", "2i", 0.2405, 0.2861, 0.4995], ["H", "2i", 0.3901, 0.1909, 0.1781], ["S", "2i", 0.338, 0.7318, 0.2756]], "relaxed_in": "r²SCAN+rVV10", "starting_structure": "a measured one from the Crystallography Open Database"}, "values": {"infrared_active_lines": 45, "strongest_line_cm-1": 3349, "its_intensity_km_per_mol": 3798, "total_intensity_km_per_mol": 17519, "highest_polar_longitudinal_frequency_cm-1": 3638, "lines": [{"frequency_cm-1": 80, "symmetry": "Ag", "relative_intensity": null, "raman_active": true, "kinetic_energy": "O 36%, C 26%, S 20%", "motion": "shifts C₃H₃O₃N₂S groups"}, {"frequency_cm-1": 95, "symmetry": "Au", "relative_intensity": 1, "raman_active": false, "kinetic_energy": "O 37%, C 19%, N 17%"}, {"frequency_cm-1": 109, "symmetry": "Ag", "relative_intensity": null, "raman_active": true, "kinetic_energy": "O 50%, C 18%"}, {"frequency_cm-1": 110, "symmetry": "Au", "relative_intensity": 0, "raman_active": false, "kinetic_energy": "O 49%, N 16%, C 16%", "motion": "turns C₃H₃O₃N₂S groups"}, {"frequency_cm-1": 113, "symmetry": "Ag", "relative_intensity": null, "raman_active": true, "kinetic_energy": "O 44%, S 21%, N 16%", "motion": "shifts C₃H₃O₃N₂S groups"}, {"frequency_cm-1": 128, "symmetry": "Ag", "relative_intensity": null, "raman_active": true, "kinetic_energy": "C 40%, O 25%, N 21%"}, {"frequency_cm-1": 131, "symmetry": "Au", "relative_intensity": 0, "raman_active": false, "kinetic_energy": "O 33%, Zn 31%, C 23%"}, {"frequency_cm-1": 135, "symmetry": "Au", "relative_intensity": 2, "raman_active": false, "kinetic_energy": "O 36%, Zn 31%"}, {"frequency_cm-1": 136, "symmetry": "Ag", "relative_intensity": null, "raman_active": true, "kinetic_energy": "C 40%, O 29%, N 23%", "motion": "turns C₃H₃O₃N₂S groups"}, {"frequency_cm-1": 139, "symmetry": "Au", "relative_intensity": 0, "raman_active": false, "kinetic_energy": "C 31%, Zn 30%, O 17%"}, {"frequency_cm-1": 146, "symmetry": "Ag", "relative_intensity": null, "raman_active": true, "kinetic_energy": "O 56%, N 17%", "motion": "turns C₃H₃O₃N₂S groups"}, {"frequency_cm-1": 175, "symmetry": "Au", "relative_intensity": 0, "raman_active": false, "kinetic_energy": "O 55%, Zn 24%"}, {"frequency_cm-1": 180, "symmetry": "Ag", "relative_intensity": null, "raman_active": true, "kinetic_energy": "O 63%, C 17%", "motion": "bends C₃H₃O₃N₂S groups"}, {"frequency_cm-1": 189, "symmetry": "Au", "relative_intensity": 2, "raman_active": false, "kinetic_energy": "Zn 64%, O 26%"}, {"frequency_cm-1": 196, "symmetry": "Ag", "relative_intensity": null, "raman_active": true, "kinetic_energy": "O 76%"}, {"frequency_cm-1": 201, "symmetry": "Ag", "relative_intensity": null, "raman_active": true, "kinetic_energy": "O 52%, N 33%"}, {"frequency_cm-1": 203, "symmetry": "Au", "relative_intensity": 3, "raman_active": false, "kinetic_energy": "O 71%"}, {"frequency_cm-1": 209, "symmetry": "Au", "relative_intensity": 0, "raman_active": false, "kinetic_energy": "O 79%", "motion": "shifts H₂O groups"}, {"frequency_cm-1": 210, "symmetry": "Ag", "relative_intensity": null, "raman_active": true, "kinetic_energy": "O 78%", "motion": "shifts H₂O groups"}, {"frequency_cm-1": 231, "symmetry": "Au", "relative_intensity": 4, "raman_active": false, "kinetic_energy": "O 46%, N 23%"}, {"frequency_cm-1": 234, "symmetry": "Ag", "relative_intensity": null, "raman_active": true, "kinetic_energy": "O 43%, N 30%, C 16%", "motion": "bends C₃H₃O₃N₂S groups"}, {"frequency_cm-1": 249, "symmetry": "Au", "relative_intensity": 0, "raman_active": false, "kinetic_energy": "N 36%, O 25%, C 18%", "motion": "bends C₃H₃O₃N₂S groups"}, {"frequency_cm-1": 327, "symmetry": "Ag", "relative_intensity": null, "raman_active": true, "kinetic_energy": "O 81%", "motion": "shifts H₂O groups"}, {"frequency_cm-1": 360, "symmetry": "Au", "relative_intensity": 2, "raman_active": false, "kinetic_energy": "O 72%, Zn 18%", "motion": "shifts H₂O groups"}, {"frequency_cm-1": 373, "symmetry": "Ag", "relative_intensity": null, "raman_active": true, "kinetic_energy": "O 45%, C 30%, N 18%", "motion": "bends C₃H₃O₃N₂S groups"}, {"frequency_cm-1": 376, "symmetry": "Au", "relative_intensity": 1, "raman_active": false, "kinetic_energy": "O 40%, C 29%, N 22%", "motion": "bends C₃H₃O₃N₂S groups"}, {"frequency_cm-1": 386, "symmetry": "Ag", "relative_intensity": null, "raman_active": true, "kinetic_energy": "O 46%, C 32%", "motion": "bends C₃H₃O₃N₂S groups"}, {"frequency_cm-1": 389, "symmetry": "Au", "relative_intensity": 1, "raman_active": false, "kinetic_energy": "O 49%, C 31%", "motion": "bends C₃H₃O₃N₂S groups"}, {"frequency_cm-1": 399, "symmetry": "Ag", "relative_intensity": null, "raman_active": true, "kinetic_energy": "O 53%, C 32%", "motion": "bends C₃H₃O₃N₂S groups"}, {"frequency_cm-1": 402, "symmetry": "Au", "relative_intensity": 1, "raman_active": false, "kinetic_energy": "O 50%, C 35%", "motion": "bends C₃H₃O₃N₂S groups"}, {"frequency_cm-1": 513, "symmetry": "Ag", "relative_intensity": null, "raman_active": true, "kinetic_energy": "H 74%, O 17%", "motion": "turns H₂O groups"}, {"frequency_cm-1": 515, "symmetry": "Au", "relative_intensity": 16, "raman_active": false, "kinetic_energy": "H 60%, O 25%", "motion": "turns H₂O groups"}, {"frequency_cm-1": 552, "symmetry": "Au", "relative_intensity": 3, "raman_active": false, "kinetic_energy": "O 61%, S 20%", "motion": "bends C₃H₃O₃N₂S groups"}, {"frequency_cm-1": 558, "symmetry": "Ag", "relative_intensity": null, "raman_active": true, "kinetic_energy": "O 63%, S 17%", "motion": "bends C₃H₃O₃N₂S groups"}, {"frequency_cm-1": 570, "symmetry": "Au", "relative_intensity": 2, "raman_active": false, "kinetic_energy": "O 57%, H 19%", "motion": "bends C₃H₃O₃N₂S groups"}, {"frequency_cm-1": 573, "symmetry": "Ag", "relative_intensity": null, "raman_active": true, "kinetic_energy": "O 68%, S 18%", "motion": "bends C₃H₃O₃N₂S groups"}, {"frequency_cm-1": 639, "symmetry": "Ag", "relative_intensity": null, "raman_active": true, "kinetic_energy": "N 53%, C 23%", "motion": "bends C₃H₃O₃N₂S groups"}, {"frequency_cm-1": 639, "symmetry": "Au", "relative_intensity": 2, "raman_active": false, "kinetic_energy": "N 48%, C 26%", "motion": "bends C₃H₃O₃N₂S groups"}, {"frequency_cm-1": 647, "symmetry": "Ag", "relative_intensity": null, "raman_active": true, "kinetic_energy": "S 48%, O 34%", "motion": "bends C₃H₃O₃N₂S groups"}, {"frequency_cm-1": 655, "symmetry": "Au", "relative_intensity": 11, "raman_active": false, "kinetic_energy": "S 43%, O 31%", "motion": "bends C₃H₃O₃N₂S groups"}, {"frequency_cm-1": 661, "symmetry": "Au", "relative_intensity": 5, "raman_active": false, "kinetic_energy": "C 50%, H 22%, N 17%", "motion": "bends C₃H₃O₃N₂S groups"}, {"frequency_cm-1": 667, "symmetry": "Ag", "relative_intensity": null, "raman_active": true, "kinetic_energy": "C 54%, H 21%, N 19%", "motion": "bends C₃H₃O₃N₂S groups"}, {"frequency_cm-1": 712, "symmetry": "Au", "relative_intensity": 21, "raman_active": false, "kinetic_energy": "H 86%", "motion": "turns H₂O groups"}, {"frequency_cm-1": 720, "symmetry": "Ag", "relative_intensity": null, "raman_active": true, "kinetic_energy": "H 87%", "motion": "turns H₂O groups"}, {"frequency_cm-1": 782, "symmetry": "Ag", "relative_intensity": null, "raman_active": true, "kinetic_energy": "H 81%", "motion": "bends C₃H₃O₃N₂S groups"}, {"frequency_cm-1": 785, "symmetry": "Au", "relative_intensity": 6, "raman_active": false, "kinetic_energy": "H 87%", "motion": "bends C₃H₃O₃N₂S groups"}, {"frequency_cm-1": 855, "symmetry": "Ag", "relative_intensity": null, "raman_active": true, "kinetic_energy": "H 94%", "motion": "turns H₂O groups"}, {"frequency_cm-1": 860, "symmetry": "Au", "relative_intensity": 8, "raman_active": false, "kinetic_energy": "H 81%, C 15%"}, {"frequency_cm-1": 869, "symmetry": "Ag", "relative_intensity": null, "raman_active": true, "kinetic_energy": "H 74%, C 23%", "motion": "bends C₃H₃O₃N₂S groups"}, {"frequency_cm-1": 871, "symmetry": "Au", "relative_intensity": 3, "raman_active": false, "kinetic_energy": "H 82%", "motion": "bends C₃H₃O₃N₂S groups"}, {"frequency_cm-1": 904, "symmetry": "Ag", "relative_intensity": null, "raman_active": true, "kinetic_energy": "H 77%, C 22%", "motion": "bends C₃H₃O₃N₂S groups"}, {"frequency_cm-1": 913, "symmetry": "Au", "relative_intensity": 0, "raman_active": false, "kinetic_energy": "H 80%, C 19%", "motion": "bends C₃H₃O₃N₂S groups"}, {"frequency_cm-1": 975, "symmetry": "Au", "relative_intensity": 2, "raman_active": false, "kinetic_energy": "C 64%, O 18%"}, {"frequency_cm-1": 976, "symmetry": "Ag", "relative_intensity": null, "raman_active": true, "kinetic_energy": "C 61%, O 21%"}, {"frequency_cm-1": 981, "symmetry": "Au", "relative_intensity": 3, "raman_active": false, "kinetic_energy": "N 56%, C 29%", "motion": "bends C₃H₃O₃N₂S groups"}, {"frequency_cm-1": 982, "symmetry": "Ag", "relative_intensity": null, "raman_active": true, "kinetic_energy": "N 57%, C 29%", "motion": "bends C₃H₃O₃N₂S groups"}, {"frequency_cm-1": 1049, "symmetry": "Au", "relative_intensity": 11, "raman_active": false, "kinetic_energy": "O 60%", "motion": "stretches S–O symmetrically"}, {"frequency_cm-1": 1054, "symmetry": "Ag", "relative_intensity": null, "raman_active": true, "kinetic_energy": "O 56%", "motion": "stretches S–O symmetrically"}, {"frequency_cm-1": 1071, "symmetry": "Ag", "relative_intensity": null, "raman_active": true, "kinetic_energy": "N 38%, H 36%"}, {"frequency_cm-1": 1072, "symmetry": "Au", "relative_intensity": 14, "raman_active": false, "kinetic_energy": "H 41%, N 39%"}, {"frequency_cm-1": 1147, "symmetry": "Au", "relative_intensity": 43, "raman_active": false, "kinetic_energy": "O 43%, S 33%, H 17%", "motion": "stretches S–O antisymmetrically"}, {"frequency_cm-1": 1153, "symmetry": "Ag", "relative_intensity": null, "raman_active": true, "kinetic_energy": "H 40%, O 22%, S 17%"}, {"frequency_cm-1": 1173, "symmetry": "Au", "relative_intensity": 4, "raman_active": false, "kinetic_energy": "H 50%, N 16%"}, {"frequency_cm-1": 1199, "symmetry": "Ag", "relative_intensity": null, "raman_active": true, "kinetic_energy": "O 33%, H 26%, S 25%", "motion": "stretches S–O antisymmetrically"}, {"frequency_cm-1": 1213, "symmetry": "Ag", "relative_intensity": null, "raman_active": true, "kinetic_energy": "O 40%, S 30%", "motion": "stretches S–O antisymmetrically"}, {"frequency_cm-1": 1217, "symmetry": "Au", "relative_intensity": 21, "raman_active": false, "kinetic_energy": "O 27%, H 24%, S 20%"}, {"frequency_cm-1": 1220, "symmetry": "Ag", "relative_intensity": null, "raman_active": true, "kinetic_energy": "H 31%, N 24%, C 17%"}, {"frequency_cm-1": 1222, "symmetry": "Au", "relative_intensity": 24, "raman_active": false, "kinetic_energy": "O 29%, S 24%, N 19%"}, {"frequency_cm-1": 1324, "symmetry": "Ag", "relative_intensity": null, "raman_active": true, "kinetic_energy": "C 50%, H 31%, N 17%"}, {"frequency_cm-1": 1326, "symmetry": "Au", "relative_intensity": 0, "raman_active": false, "kinetic_energy": "C 50%, H 29%, N 19%"}, {"frequency_cm-1": 1376, "symmetry": "Ag", "relative_intensity": null, "raman_active": true, "kinetic_energy": "C 49%, N 38%"}, {"frequency_cm-1": 1376, "symmetry": "Au", "relative_intensity": 0, "raman_active": false, "kinetic_energy": "C 51%, N 36%"}, {"frequency_cm-1": 1418, "symmetry": "Au", "relative_intensity": 4, "raman_active": false, "kinetic_energy": "C 76%", "motion": "stretches C–C antisymmetrically"}, {"frequency_cm-1": 1418, "symmetry": "Ag", "relative_intensity": null, "raman_active": true, "kinetic_energy": "C 77%", "motion": "stretches C–C antisymmetrically"}, {"frequency_cm-1": 1512, "symmetry": "Ag", "relative_intensity": null, "raman_active": true, "kinetic_energy": "C 45%, H 29%, N 25%"}, {"frequency_cm-1": 1516, "symmetry": "Au", "relative_intensity": 1, "raman_active": false, "kinetic_energy": "C 45%, H 30%, N 25%"}, {"frequency_cm-1": 1560, "symmetry": "Ag", "relative_intensity": null, "raman_active": true, "kinetic_energy": "C 44%, H 40%"}, {"frequency_cm-1": 1565, "symmetry": "Au", "relative_intensity": 5, "raman_active": false, "kinetic_energy": "C 45%, H 38%, N 17%"}, {"frequency_cm-1": 1595, "symmetry": "Ag", "relative_intensity": null, "raman_active": true, "kinetic_energy": "H 89%", "motion": "bends H₂O groups"}, {"frequency_cm-1": 1606, "symmetry": "Au", "relative_intensity": 6, "raman_active": false, "kinetic_energy": "H 91%", "motion": "bends H₂O groups"}, {"frequency_cm-1": 3254, "symmetry": "Ag", "relative_intensity": null, "raman_active": true, "kinetic_energy": "H 91%", "motion": "stretches C–H"}, {"frequency_cm-1": 3254, "symmetry": "Au", "relative_intensity": 5, "raman_active": false, "kinetic_energy": "H 91%", "motion": "stretches C–H"}, {"frequency_cm-1": 3279, "symmetry": "Au", "relative_intensity": 2, "raman_active": false, "kinetic_energy": "H 91%", "motion": "stretches C–H"}, {"frequency_cm-1": 3280, "symmetry": "Ag", "relative_intensity": null, "raman_active": true, "kinetic_energy": "H 91%", "motion": "stretches C–H"}, {"frequency_cm-1": 3349, "symmetry": "Au", "relative_intensity": 100, "raman_active": false, "kinetic_energy": "H 92%", "motion": "stretches N–H"}, {"frequency_cm-1": 3352, "symmetry": "Ag", "relative_intensity": null, "raman_active": true, "kinetic_energy": "H 92%", "motion": "stretches N–H"}, {"frequency_cm-1": 3378, "symmetry": "Au", "relative_intensity": 81, "raman_active": false, "kinetic_energy": "H 94%", "motion": "stretches O–H"}, {"frequency_cm-1": 3380, "symmetry": "Ag", "relative_intensity": null, "raman_active": true, "kinetic_energy": "H 94%", "motion": "stretches O–H"}, {"frequency_cm-1": 3624, "symmetry": "Au", "relative_intensity": 34, "raman_active": false, "kinetic_energy": "H 94%", "motion": "stretches O–H"}, {"frequency_cm-1": 3632, "symmetry": "Ag", "relative_intensity": null, "raman_active": true, "kinetic_energy": "H 94%", "motion": "stretches O–H"}]}, "ground_state": {"method": "r²SCAN+rVV10", "program": "dft", "energy_above_hull_meV_per_atom": 205, "magnetic_order": "none"}, "notes_on_the_results": {"notes": ["The second strongest line, at 3378 cm⁻¹, is 81% as strong as the strongest, so a small error could make them change places.", "The Born charges, as means over directions and each element's atoms, are 2.45 for Zn, −0.06 for C, −1.43 for O, −0.54 for N, 0.48 for H and 3.38 for S. A line's dipole needn't follow from the mean Born charges, since their principal values run from 1.96 to 3.04 for Zn, from −0.77 to 0.65 for C, from −2.56 to −0.92 for O, from −1.29 to 0.03 for N and from 0.11 to 1.36 for H."]}, "run_times": {"this_property": ["r²SCAN+rVV10 finite-difference Γ-point phonons with their ground state (31 atoms, 36 k-points): 6.3 min on 16 vCPUs (Intel Xeon).", "r²SCAN DFPT permittivity and Born charges with their ground state (31 atoms, 36 k-points, further k-points of its own for the field's response): 10 s on 16 vCPUs (AMD EPYC).", "Together these used 1.7 vCPU-hours."]}}